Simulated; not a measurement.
{"formula": "Fe3Al", "space_group": "Fm-3m", "property": "magnetocrystalline anisotropy and orbital moments", "method": {"name": "r²SCAN with spin–orbit coupling, by second variation with a local stand-in for r²SCAN's exchange–correlation kernel in the spins' response", "program": "dft", "known_error": "We haven't tested its orbital moments against measurements."}, "notes": ["Orbital moments are means over a site's atoms, within atomic spheres, in second variation, and positive where parallel to the atom's spin.", "The finest k-mesh has 729 points, with 40 empty bands and a smearing of 0.1 eV.", "An element's sites are numbered as they come in the structure.", "The remaining notes are on the crystal's structure and ground state.", "A real form can lie above another if it is made at high pressure or temperature. DFT can also misrank two forms, as r²SCAN puts rutile above anatase, and hcp Co above bcc.", "r²SCAN puts the magnetic metals Cr, Fe and Co too low in energy beside many of their compounds, so one that has been made can seem unstable, most of all where that element is among its competing phases.", "r²SCAN can give a metal moments that are too large, or that the real one lacks, and can choose the wrong order."], "caution": "The crystal's structure or ground state is in some doubt; see the notes after the results.", "values": {"anisotropy_constant_MJ_per_m3": null, "spin_magnetisation_T": 1.77, "orbital_moments_μB": {"spins along a": {"Fe1": 0.037, "Fe2": 0.075, "Al": 0.005}}}, "measured": ["Measured: saturation magnetisation 1.1 T (293 K).", "Measured: saturation magnetisation 1.4 T."], "structure": {"cell": {"a": 5.785}, "sites": [["Fe", "4a", 0, 0, 0], ["Fe", "8c", 0.25, 0.25, 0.25], ["Al", "4b", 0.5, 0.5, 0.5]], "relaxed_in": "r²SCAN", "starting_structure": "a calculated one from the Materials Project"}, "ground_state": {"method": "r²SCAN", "program": "dft", "energy_above_hull_meV_per_atom": 41, "magnetic_order": "ferromagnetic"}, "notes_on_the_results": {"notes": ["Spin–orbit coupling is added to the collinear state by second variation. In r²SCAN the spin moments within atomic spheres are Fe1 2.63, Fe2 2.62, Al −0.12 μB.", "The crystal and its order are cubic, so to second order in the coupling no direction is favoured. The fourth-order constant that is left isn't calculated. In a metal it is usually some hundredths of a MJ/m³, but can be much more where an atom has a large orbital moment.", "The remaining notes are on the crystal's structure and ground state.", "Another structure of this formula, one from the Materials Project in space group Pm-3m, lies 34 meV per atom below the crystal."]}, "run_times": {"this_property": ["r²SCAN single point with force-theorem magnetic anisotropy (4 atoms, 9×9×9 k-mesh, spin-polarised): 7 s on 4 vCPUs (AMD EPYC)."]}}